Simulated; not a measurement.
{"formula": "La2CuSbS5", "space_group": "Ima2", "property": "Seebeck coefficient against doping and temperature", "of": {"carriers": "holes"}, "method": {"name": "Boltzmann equation at a constant relaxation time, on HSE06's bands with spin–orbit coupling, as our own script fitted them to its levels and r²SCAN's", "program": "The DFT code and BoltzTraP2 26.3.1", "known_error": "In our only tests with gaps over 1 eV in r²SCAN, on three oxides and TiCoSb, whose gaps reach 2.2 eV, it fell short of all 14 measured coefficients, typically by a third."}, "notes": ["BoltzTraP2 interpolated the bands from 265 k-points that symmetry leaves distinct, and misses further points near the edges by about 2 meV.", "Each mass is that of one parabolic band with as many holes and the same conductivity or Seebeck coefficient.", "The values without an axis are for grains of all orientations side by side.", "While one sign of carrier conducts, the coefficient depends on how the relaxation time changes with energy, and not on its length. The second set of values has scattering in proportion to the density of states, which in doped crystals missed measurements by more, nearly always falling short, and sometimes had the wrong sign.", "Doping only moves the Fermi level in the static crystal's bands, which is crude at 10²¹ per cm³. Phonon drag and polarons are left out, and whether the crystal can be so doped or so heated isn't calculated.", "The remaining notes are on the crystal's structure and ground state.", "r²SCAN puts Cu's and Ag's filled d levels too high, so such a compound's gap is typically 0.6 to 1.1 eV too narrow, and can close."], "caution": "Some of these results are doubtful; see the notes after them.", "structure": {"cell": {"a": 13.302, "b": 7.603, "c": 7.71}, "sites": [["La", "4a", 0, 0, 0], ["La", "4b", 0.25, 0.1372, 0.387], ["Cu", "4a", 0, 0, 0.5357], ["Sb", "4b", 0.25, 0.6766, 0.2217], ["S", "4b", 0.25, 0.5111, 0.4994], ["S", "8c", 0.1019, 0.6574, 0.8327], ["S", "8c", 0.1044, 0.1815, 0.6717]], "relaxed_in": "r²SCAN", "starting_structure": "a calculated one from the Materials Project"}, "values": {"net_doping_per_cm3": [1e+18, 1e+19, 1e+20, 1e+21], "seebeck_coefficient_microvolt_per_K": {"300 K": [596, 400, 225, 121], "600 K": [736, 538, 343, 164], "900 K": [778, 580, 382, 187]}, "seebeck_coefficient_with_scattering_by_density_of_states_microvolt_per_K": {"300 K": [498, 302, 117, 11], "600 K": [621, 423, 229, 71], "900 K": [693, 494, 298, 119]}, "seebeck_coefficient_by_axis_microvolt_per_K": {"a": {"300 K": [597, 401, 224, 118], "600 K": [732, 534, 339, 159], "900 K": [773, 575, 377, 181]}, "b": {"300 K": [621, 427, 265, 151], "600 K": [769, 571, 376, 186], "900 K": [798, 600, 402, 202]}, "c": {"300 K": [579, 383, 203, 97], "600 K": [715, 517, 324, 152], "900 K": [770, 572, 375, 185]}}, "conductivity_over_relaxation_time_1e18_per_ohm_m_s": {"300 K": [0.018, 0.18, 1.7, 12], "600 K": [0.012, 0.12, 1.2, 9.9], "900 K": [0.0088, 0.088, 0.87, 7.7]}, "conductivity_over_relaxation_time_by_axis_1e18_per_ohm_m_s": {"a": {"300 K": [0.031, 0.31, 3.0, 21], "600 K": [0.021, 0.2, 2.0, 17], "900 K": [0.015, 0.15, 1.5, 13]}, "b": {"300 K": [0.0083, 0.083, 0.8, 8.4], "600 K": [0.0075, 0.075, 0.74, 7.1], "900 K": [0.0062, 0.062, 0.62, 5.8]}, "c": {"300 K": [0.014, 0.14, 1.3, 7.6], "600 K": [0.008, 0.08, 0.77, 5.9], "900 K": [0.0055, 0.055, 0.54, 4.6]}}, "fermi_level_below_the_valence_band_top_eV": {"300 K": [-0.11, -0.05, 0.02, 0.12], "600 K": [-0.3, -0.18, -0.06, 0.08], "900 K": [-0.52, -0.34, -0.16, 0.03]}, "conductivity_mass_in_electron_masses": {"300 K": [1.6, 1.6, 1.7, 2.3], "600 K": [2.3, 2.4, 2.4, 2.8], "900 K": [3.2, 3.2, 3.2, 3.6]}, "seebeck_mass_in_electron_masses": {"300 K": [2.2, 2.2, 2.6, 4.6], "600 K": [3.3, 3.3, 3.3, 3.5], "900 K": [3.0, 3.0, 3.0, 2.9]}, "highest_power_factor_over_relaxation_time_1e10_W_per_m_K2_s": {"300 K": 18, "600 K": 27, "900 K": 27}, "doping_at_that_power_factor_per_cm3": {"300 K": 1e+21, "600 K": 9e+20, "900 K": 1e+21}, "seebeck_coefficient_at_that_power_factor_microvolt_per_K": {"300 K": 121, "600 K": 173, "900 K": 190}, "gap_of_these_bands_eV": 2.34}, "ground_state": {"method": "r²SCAN", "program": "dft", "energy_above_hull_meV_per_atom": 2, "magnetic_order": "none"}, "notes_on_the_results": {"notes": ["The bands are r²SCAN's, corrected by a fit to HSE06's own levels at 48 k-points. Near the edges the fit misses a point that is left out of it by about 12 meV, on average.", "The bands have a gap of 2.34 eV, against a gap of 1.72 eV in r²SCAN with spin–orbit coupling. HSE06 places f bands only roughly, so these results would be unreliable if the narrow f bands of La lay near a band edge, which this calculation doesn't tell.", "Within 0.3 eV of their top, the valence bands have maxima at Γ (one valley), at a point near k = (0.02, 0.32, 0) (2 valleys, in one spin–orbit branch, 0.14 eV lower) and at the zone-boundary point k = (0.5, 0.5, 0.5) (2 valleys, 0.14 eV lower). Here k is in the reciprocal axes of the conventional cell. Valleys with a barrier of under 15 meV between them count as one. Where the coupling parts the spins, a valley that is named for a point may lie beside it.", "The highest power factor is sought among the dopings of 10¹⁷ to 10²¹ per cm³ that give the coefficient the carriers' own sign, and leave the Fermi level within 0.5 eV of the gap. At 300 K it is still rising at one of those limits."]}, "run_times": {"this_property": ["r²SCAN+SOC single point with band energies, 2 runs (18 atoms, 3×3×3 k-mesh): 27 s (bands at 6 k-points) and 52 s (bands at 27 k-points) on 16 vCPUs (AMD EPYC).", "r²SCAN+SOC single point with band energies, 6 runs (18 atoms, 3×3×3 k-mesh): from 19 s (bands at 4 k-points) to 86 s (bands at 68 k-points) on 16 vCPUs (AMD EPYC), summing to 6.5 min.", "Gaussian-process model of a hybrid's correction to the bands, 4 runs: 2 to 5 s each on 4 vCPUs (Intel Xeon), summing to 14 s.", "HSE06+SOC single point with band energies, 6 runs (18 atoms, 16 k-points, light settings): from 2.0 min (bands at 6 k-points) to 2.8 min (bands at 9 k-points) on 32 vCPUs (AMD EPYC), summing to 14 min.", "BoltzTraP2, band interpolation and Boltzmann transport (18 atoms, 40 bands, 265 irreducible k-points): 8 s on 4 vCPUs (Intel Xeon).", "BoltzTraP2, band interpolation and search for valleys (18 atoms, 40 bands, 265 irreducible k-points): 3 s on 4 vCPUs (Intel Xeon).", "Together these used 9.7 vCPU-hours."]}}